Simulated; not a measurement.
{"formula": "NiU3O10", "space_group": "P-1", "property": "refractive index and optical absorption", "method": {"name": "r²SCAN+U by independent particles, moved to HSE06's gap, without excitons, local fields, phonons or spin–orbit coupling", "program": "dft", "known_error": "We have no test on magnets, and in our tests on 54 other crystals with direct gaps over 1.2 eV, it missed the refractive index measured below the gap by 3% on average."}, "notes": ["Spin–orbit coupling, which is left out, narrows the band gap by an estimated 0.33 eV, and may move the onsets by as much. A solar cell's efficiency could be far from this one.", "The onsets share the error of HSE06's gap. In our tests on 44 magnetic insulators of 3d metals, HSE06 missed the measured gap, mostly an edge of absorption, by 0.7 eV on average, and was usually too wide.", "The remaining notes are on the crystal's structure and ground state.", "In our tests on oxides of divalent Mn or Ni, the gap in r²SCAN with a U was mostly too narrow, by up to 1.8 eV.", "With spin–orbit coupling a gap in r²SCAN+U is usually too narrow, so it needn't be nearer the real one than the gap without.", "r²SCAN+U can choose the wrong magnetic order, or give one to a crystal that really has none."], "values": {"refractive_index_at_long_wavelengths": 2.15, "electronic_permittivity": 4.63, "refractive_index_at_589_nm": 2.23, "refractive_index_at_589_nm_by_polarisation": {"at 49° from a": 2.16, "at 40° from b": 2.22, "at 27° from c": 2.32}, "birefringence_at_long_wavelengths": 0.136, "birefringence_at_589_nm": 0.162, "abbe_number": 18, "onset_of_direct_absorption_at_1_per_μm_eV": 3.55, "onset_above_band_gap_eV": 0.15, "onset_of_direct_absorption_at_10_per_μm_eV": 3.86, "direct_absorption_at_589_nm_per_μm": 0, "efficiency_of_an_ideal_solar_cell_0.5_μm_thick_by_direct_absorption_percent": 1.1}, "structure": {"cell": {"a": 5.497, "b": 5.554, "c": 7.569, "alpha": 70.76, "beta": 70.64, "gamma": 73.11}, "sites": [["Ni", "1a", 0, 0, 0], ["U", "1b", 0, 0, 0.5], ["U", "2i", 0.4717, 0.5526, 0.2265], ["O", "2i", 0.0881, 0.9196, 0.2524], ["O", "2i", 0.2265, 0.3334, 0.3513], ["O", "2i", 0.2869, 0.2356, 0.8715], ["O", "2i", 0.3088, 0.69, 0.9628], ["O", "2i", 0.3212, 0.7153, 0.531]], "relaxed_in": "r²SCAN+U (U = 2.4 eV on Ni and 1 eV on uranium)", "starting_structure": "a calculated one from the Open Quantum Materials Database"}, "ground_state": {"method": "r²SCAN+U", "program": "dft", "energy_above_hull_meV_per_atom": 0, "magnetic_order": "antiferromagnetic"}, "notes_on_the_results": {"notes": ["Every transition is moved up by 1.27 eV, which makes the least direct gap 3.42 eV, as in HSE06. That is also its band gap, to within 0.02 eV.", "The transition across r²SCAN+U's least direct gap is forbidden or nearly so: its Kane energy 2|p|²/m is under 0.01 eV. The first transition at that point whose mean Kane energy is 1 eV or more lies 2.98 eV higher.", "The polarisations' onsets lie close together: their spread, from where one reaches 1 per μm to where all do, is 0.07 eV.", "Up to 10 eV, the mean ε₂, smoothed, has peaks of 3.9 at 4.8 eV, 4.3 at 6.4 eV and 4.3 at 8.2 eV.", "In a magnet one shift for all transitions is crude, and those within an ion's own shell, which colour many such crystals, are missing. If p, d or f levels of uranium form a band edge, spin–orbit coupling mixes them, which can brighten a weak or forbidden transition, though not one that parity forbids. r²SCAN+U misplaces the f levels of uranium, so the transitions from or to them are unreliable."]}, "run_times": {"this_property": ["HSE06 single point with band energies (28 atoms, 24 k-points, bands at 5 k-points, spin-polarised): 12 min on 16 vCPUs (AMD EPYC).", "r²SCAN+U single point with independent-particle optics, 2 runs (28 atoms, 120 k-points, spin-polarised): 3.8 min (1 k-point for the optics, 123 empty bands) and 42 min (168 empty bands) on 16 vCPUs (AMD EPYC).", "Together these used 15 vCPU-hours."]}}